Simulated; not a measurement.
{"formula": "HfS2Br2", "space_group": "P-1", "property": "effective masses", "method": {"name": "r²SCAN+rVV10 without spin–orbit coupling or phonons, as the bare bands' conductivity masses, averaged over each edge's carriers at 300 K", "program": "The DFT code and BoltzTraP2 26.3.1"}, "notes": ["A carrier's mass is the harmonic mean over directions.", "The distance to the next band is the least at one k-point, among the states within 0.1 eV of the edge.", "Coordinates of k are in the reciprocal axes of the conventional cell.", "The remaining notes are on the crystal's structure and ground state.", "The gap in r²SCAN+rVV10 is typically 20 to 30% too narrow, by our tests."], "caution": "Some of these results are doubtful; see the notes after them.", "structure": {"cell": {"a": 6.693, "b": 6.856, "c": 7.193, "alpha": 67.36, "beta": 68.14, "gamma": 60.89}, "sites": [["Hf", "2i", 0.1382, 0.2202, 0.0016], ["S", "2i", 0.0618, 0.583, 0.6925], ["S", "2i", 0.2386, 0.4668, 0.1187], ["Br", "2i", 0.1799, 0.9835, 0.7566], ["Br", "2i", 0.4077, 0.8458, 0.243]], "relaxed_in": "r²SCAN+rVV10", "starting_structure": "a calculated one from the Open Quantum Materials Database"}, "values": {"electron_mass_mₑ": 3.6, "electron_masses_by_direction_mₑ": {"at 11° from c": 1.9, "at 14° from [1−10]": 3.9, "at 13° from [11−1]": 17}, "electron_mass_within_layers_mₑ": 4.7, "electron_density_of_states_mass_mₑ": 6.1, "effective_density_of_conduction_states_at_300_K_per_cm3": 3.8e+20, "conduction_bottom_at": "near k = (0.26, 0.2, −0.02)", "distance_to_the_next_conduction_band_eV": 0.64, "hole_mass_mₑ": 2.1, "hole_masses_by_direction_mₑ": {"at 21° from [1−11]": 1.1, "at 17° from a": 2.1, "at 9° from [1−1−1]": 13}, "hole_mass_within_layers_mₑ": 2.4, "hole_density_of_states_mass_mₑ": 3.8, "effective_density_of_valence_states_at_300_K_per_cm3": 1.9e+20, "valence_top_at": "near k = (0.42, 0.2, −0.28)", "distance_to_the_next_valence_band_eV": 0.47}, "ground_state": {"method": "r²SCAN+rVV10", "program": "dft", "energy_above_hull_meV_per_atom": 18, "magnetic_order": "none"}, "notes_on_the_results": {"on_the_method": {"known_error": "We have no test on bands as narrow as its electrons', whose masses depend strongly on the functional, and whose real carriers often hop as small polarons, while in our tests the holes' masses of nine semiconductors were 13% off HSE06's."}}, "run_times": {"this_property": ["r²SCAN+rVV10 single point with band energies, 5 runs (10 atoms, 48 k-points): from 5 s (bands at 249 k-points) to 13 s (bands at 320 k-points) on 16 vCPUs, summing to 44 s.", "r²SCAN+rVV10 single point with band energies (10 atoms, 48 k-points, bands at 2 k-points): 12 s on 4 vCPUs (Intel Xeon).", "BoltzTraP2, band interpolation and Boltzmann transport (10 atoms, 2 bands, 592 irreducible k-points): 8 s on 4 vCPUs (Intel Xeon).", "Together these used 13 vCPU-minutes."]}}